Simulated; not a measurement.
{"formula": "HfNi2Al5", "space_group": "I4/mmm", "property": "electric field gradients and quadrupole couplings", "method": {"name": "r²SCAN", "program": "our DFT code", "known_error": "In our tests on 74 crystals, 83 quadrupole couplings of various elements lay typically 10% from the measured ones, and within 25% four times in five, though small ones can be far off."}, "notes": ["The gradients are for atoms at rest. Vzz is the tensor's principal value of largest size. A coupling is the size of eQVzz/h, for the isotope's tabulated quadrupole moment Q (Stone, IAEA, INDC(NDS)-0833, 2021). A site's number counts its element's sites in the structure's order.", "Spin–orbit coupling is left out, which can move the gradients at and beside Hf. In our tests it moved some heavy elements' by next to nothing, and Bi's in Bi₂Se₃ by over half.", "The gradient at Ni is less sure than the known error says. In our repeats of gradients over 0.3 × 10²¹ V/m² that passed our other checks, our DFT code's and VASP's sizes differed by over a quarter at 17 of 48 sites of Ni and 12 of 44 of Ir, against 4% of all others."], "caution": "Some of these results are doubtful; see the notes after them.", "values": {"sites": {"Hf": {"Vzz_1e21_V_per_m2": -4.59, "asymmetry": 0.0, "isotope": "177Hf", "quadrupole_coupling_size_MHz": 374, "highest_NQR_line_MHz": 80.2}, "Ni": {"Vzz_1e21_V_per_m2": -0.89, "asymmetry": 0.0, "isotope": "61Ni", "quadrupole_coupling_size_MHz": 3.48, "highest_NQR_line_MHz": 1.74}, "Al1": {"Vzz_1e21_V_per_m2": 3.09, "asymmetry": 0.0, "Vzz_axis": "along c", "isotope": "27Al", "quadrupole_coupling_size_MHz": 11.0, "highest_NQR_line_MHz": 3.29}, "Al2": {"Vzz_1e21_V_per_m2": 1.72, "asymmetry": 0.48, "Vzz_axis": "at right angles to c", "isotope": "27Al", "quadrupole_coupling_size_MHz": 6.11, "highest_NQR_line_MHz": 1.76}}}, "structure": {"cell": {"a": 3.98, "c": 14.418}, "sites": [["Hf", "2a", 0, 0, 0], ["Ni", "4e", 0, 0, 0.2403], ["Al", "2b", 0, 0, 0.5], ["Al", "8g", 0, 0.5, 0.1474]], "relaxed_in": "r²SCAN", "starting_structure": "a calculated one from the Materials Project"}, "ground_state": {"method": "r²SCAN", "program": "our DFT code", "energy_above_hull_meV_per_atom": 13, "magnetic_order": "none"}, "notes_on_the_results": {"notes": ["By Löwdin's projections, Al1's p orbital along the axis of Vzz holds 0.59 electrons, and the two across it 0.77 each on average; Al2's p orbital along the axis of Vzz holds 0.72 electrons, and the two across it 0.81 each on average. These counts move charge from anions to cations, so they compare only between sites with like neighbours, and to about 0.03 electron. In our tests an imbalance of under 0.2 electron followed the gradient poorly.", "At Hf and Ni, a coarser mesh of k-points may change the gradient by up to a quarter, or by 0.04 × 10²¹ V/m² where it is small."]}, "run_times": {"this_property": ["Our DFT code, r²SCAN single point with electric field gradients (8 atoms, 3,456 k-points): 14 s on 16 vCPUs (AMD EPYC).", "Our DFT code, r²SCAN single point with electric field gradients (8 atoms, 1,728 k-points): 26 s on 4 vCPUs (AMD EPYC).", "Our DFT code, r²SCAN single point (8 atoms, 800 k-points): 15 s on 4 vCPUs (AMD EPYC).", "Together these used 6.5 vCPU-minutes."]}}